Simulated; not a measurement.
{"formula": "CoIr5Al6", "space_group": "Cmmm", "property": "magnetic ground state among collinear orders", "method": {"name": "r²SCAN", "program": "dft", "known_error": "On metals of V to Ni other than oxides and halides in our tests, it told rightly whether a magnet has a net moment or is an antiferromagnet in 82 of 96, made strong magnets' net moments 14% too large on average, and gave moments to 13 of 22 that have no magnetic order. Its competing phases and elements may have used any of our builds. Put on one zero, their energies agreed within 0.13 meV per atom in nine of ten, but about one magnetic run in fifty ended in another state."}, "notes": ["The moments are spins alone, and a site's is that within a sphere whose radius is about 0.4 of its atom's shortest bond.", "A label such as Ir2 counts that element's sites, in the structure's order.", "The values with spin–orbit coupling rest on a further run, with no atom moved and the spins started along c. All the others leave it out.", "The polarisation is averaged over about 0.1 eV.", "Moments that are too large can reverse the polarisation's sign, as they do in iron.", "In our tests r²SCAN made most magnetic metals' net moments too large, a few by over half. A weak moment can be several times too large, and even a large one may not be real."], "caution": "Some of these results are doubtful; see the notes after them.", "structure": {"cell": {"a": 4.214, "b": 12.644, "c": 5.928}, "sites": [["Co", "2a", 0, 0, 0], ["Ir", "2d", 0, 0, 0.5], ["Ir", "4i", 0, 0.3339, 0], ["Ir", "4j", 0, 0.3329, 0.5], ["Al", "4l", 0, 0.5, 0.2417], ["Al", "8n", 0, 0.1636, 0.2452]], "relaxed_in": "r²SCAN", "starting_structure": "a calculated one from the Alexandria database"}, "values": {"magnetic_order": "ferromagnetic", "kind_of_order_is_decided_in_this_method": true, "net_moment_μB_per_formula_unit": 0.73, "magnetisation_T": 0.054, "site_moments_μB": {"Co": 1.12, "Ir2": 0.05, "Ir3": -0.07}, "spin_polarisation_at_fermi_level_percent": 43, "with_spin_orbit": {"sizes_of_spin_moments_μB": {"Co": 1.14}, "net_spin_moment_μB_per_formula_unit": 0.79}, "without_it_on_the_same_k_points": {"sizes_of_spin_moments_μB": {"Co": 1.13}, "net_spin_moment_μB_per_formula_unit": 0.74}, "list_of_orders": [{"order": "parallel spins", "energy_meV_per_magnetic_atom": 0}, {"order": "spins opposed in all of the Co–Co pairs at 4.21 Å, none at 5.93 Å and half at 6.66 Å", "energy_meV_per_magnetic_atom": 15.7}, {"order": "spins opposed in none of the Co–Co pairs at 4.21 Å, none at 5.93 Å and half at 6.66 Å", "energy_meV_per_magnetic_atom": 22}, {"order": "spins opposed in none of the Co–Co pairs at 4.21 Å, none at 5.93 Å and all at 6.66 Å", "energy_meV_per_magnetic_atom": 51}]}, "ground_state": {"method": "r²SCAN", "program": "dft", "energy_above_hull_meV_per_atom": 0}, "notes_on_the_results": {"notes": ["By their coarse meshes of k-points, the list's energies can be several meV off.", "This is the lowest state found from eight collinear starts. The list's distances and energies, per Co, are from rougher runs with fewer k-points, on the structure relaxed from parallel spins. With the two compared states relaxed and with the full k-points, the best other state lies 16.2 meV per Co higher. The list leaves out further states, from +52 up."]}}